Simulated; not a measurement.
{"formula": "CoSb3", "space_group": "Im-3", "property": "the optical frequencies, with the atoms that move in each", "method": {"name": "lattice dynamics at Γ, starting from the crystal as relaxed in MS2", "program": "VASP 6.6.1", "run_in": "MS2", "as_run": ["VASP calculated the vibrations at Γ from displacements in MS2, for the relaxed crystal."], "in_general": "The harmonic frequencies at the zone centre of the primitive cell are calculated in the ground state's own method and magnetic order, for a metal or an insulator. They leave out the longitudinal shift, anharmonicity and the rest of the zone, so they can't show that a crystal is stable. Against 15 or more crystals' measurements, r²SCAN's and HSE06's highest frequency was typically 2 or 3% off, more if soft. Our DFT code gives the force constants, or VASP the forces on displaced atoms, from which our own scripts take them. The scripts impose the crystal's symmetry and the acoustic sum rule, and find the modes."}, "notes": ["VASP calculated the vibrations at Γ from displacements in MS2, for the relaxed crystal."], "structure": {"cell": {"a": 9.018}, "sites": [["Co", "8c", 0.25, 0.25, 0.25], ["Sb", "24g", 0, 0.1591, 0.334]], "relaxed_in": "MS2", "starting_structure": "a measured one from the Crystallography Open Database"}, "values": {"lowest_optical_vibration_at_Γ_in_cm⁻¹": 81, "highest_vibration_at_Γ_without_the_longitudinal_shift_in_cm⁻¹": 283}, "notes_on_the_results": {"notes": ["Optical vibrations at Γ in cm⁻¹, each with the element that has the largest share of its kinetic energy: 81 (×3, 98% Sb), 84 (×3, 100% Sb), 111 (×3, 100% Sb), 112 (78% Sb), 120 (×3, 89% Sb), 130 (×2, 79% Sb), 138 (×2, 100% Sb), 146 (×3, 96% Sb), 152 (100% Sb), 158 (×3, 100% Sb), 176 (×3, 90% Sb), 180 (100% Sb), 182 (×3, 100% Sb), 189 (×2, 100% Sb), 254 (×3, 88% Co), 263 (78% Co), 263 (×3, 89% Co), 278 (×2, 79% Co), 283 (×3, 83% Co). In a polar crystal these are the transverse frequencies.", "Each element's frequency in cm⁻¹, if one of its atoms moved in every primitive cell, all in step, with the other atoms held, as a root mean square over sites and directions: Co 251 and Sb 146. The root mean square of all the frequencies at Γ, with the three acoustic ones as zero, is 178 cm⁻¹."]}, "run_times": {"this_calculation": ["VASP, MS2 forces in one displaced cell for Γ phonons, 6 runs (16 atoms, 5×5×5 k-mesh): 19 to 38 min each on 16 vCPUs, summing to 2.9 h."]}}